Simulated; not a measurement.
{"formula": "Ba2ScIrO6", "space_group": "Fm-3m", "property": "orbital make-up of the electronic states", "method": {"name": "r²SCAN, with Löwdin's projections of the states", "program": "our DFT code", "known_error": "In our tests on 61 crystals, our DFT code and VASP agreed within 0.05 eV on a centre and 1 point on a share nine times in ten, but another choice of orbitals often changes a share by 10 to 60% of itself, and typically moves a centre by 0.1 eV, or by 0.3 for an early metal's d and 0.7 for a metal's p."}, "notes": ["Our DFT code projects the states on free atoms' orbitals, made orthogonal by Löwdin's method, and our own script averages over energy, so counts and shares are approximate.", "A shell's centre is the mean energy of the middle 80% of its filled states, over all its element's atoms, and its marks are the means around their 10% and 90% points. Its count includes its share of the bonds, so a formally empty shell has one too.", "What a shell has below the lowest energy that is counted, as in the 2s bands of N, O and F, is left out, so its count can be short.", "Energies are from the Fermi level, and states are counted down to −12 eV, or −17 for Ba 5p. A shell may have gaps between its marks, so its centre is a mean and needn't be a level. Weight in a distant band can pull a mark far out, and the centre too.", "Densities of states are of both spins, and are converged to about 5%, except beside narrow peaks and in dips. Those at the Fermi level are averaged over about 0.1 eV, so beside a steep edge they take in its tail.", "The rest of the states lies in shells that aren't named, such as most elements' outer s, or in no orbital, as between the atoms. Most metals' empty p shells aren't projected on, so their neighbours' counts and shares take in part of that weight.", "The empty d shell of Ba is projected on for the shares, and not for the counts.", "The d shells of Ba and Sc are wide enough to take in part of the neighbours' states, so their weight in the filled states and at the Fermi level can be too high.", "These states are calculated without spin–orbit coupling, which would split Ba 5p and Ir 5d.", "The remaining notes are on the crystal's structure and ground state.", "Without a U, r²SCAN can turn an insulating oxide or halide with moments into a metal.", "The magnetic orders were compared without spin–orbit coupling, which is strong on Ir, and can change which is lowest.", "r²SCAN can give a metal moments that are too large, or that the real one lacks, and can choose the wrong order."], "caution": "The crystal's structure or ground state is in some doubt; see the notes after the results.", "values": {"filled_shells": {"Ba 5p": {"electrons_per_atom": 5.9, "centre_eV": -11.71, "lower_mark_eV": -12.0, "upper_mark_eV": -10.3}, "Sc 3d": {"electrons_per_atom": 1.3, "centre_eV": -3.95, "lower_mark_eV": -6.7, "upper_mark_eV": -1.5}, "Ir 5d": {"electrons_per_atom": 6.4, "centre_eV": -4.66, "lower_mark_eV": -6.8, "upper_mark_eV": -0.5}, "O 2p": {"electrons_per_atom": 5.1, "centre_eV": -3.55, "lower_mark_eV": -6.3, "upper_mark_eV": -1.7}}, "states_at_the_fermi_level_per_eV_per_atom": 0.28, "mean_states_per_eV_per_atom_in_ranges_from_the_fermi_level": {"−1.5 to 0 eV": 0.27, "−0.3 to 0 eV": 0.21, "0 to 0.3 eV": 0.37, "0 to 1.5 eV": 0.13}, "shares_at_the_fermi_level_percent": {"Ir 5d": 52, "O 2p": 38, "Ba 5d": 4, "Sc 3d": 3, "the rest": 3}, "states_at_the_fermi_level_per_eV_per_atom_of_its_element": {"Ba 5d": 0.05, "Sc 3d": 0.097, "Ir 5d": 1.48, "O 2p": 0.18}}, "structure": {"cell": {"a": 8.145}, "sites": [["Ba", "8c", 0.25, 0.25, 0.25], ["Sc", "4a", 0, 0, 0], ["Ir", "4b", 0.5, 0.5, 0.5], ["O", "24e", 0.2577, 0, 0]], "relaxed_in": "r²SCAN", "starting_structure": "a guess, made by putting other elements into a known structure and scaling its cell"}, "ground_state": {"method": "r²SCAN", "program": "our DFT code", "energy_above_hull_meV_per_atom": 0, "magnetic_order": "ferromagnetic"}, "notes_on_the_results": {"notes": ["Within 1.5 eV of the Fermi level the density of states, per eV and atom and averaged over about 0.1 eV, is highest (0.46) at −0.75 eV. It stays above half of that from −1.13 to −0.38 eV. Within 1.5 eV of the Fermi level it is lowest (0.000) at the upper end of that range.", "The remaining notes are on the crystal's structure and ground state.", "The crystal's relaxation began in space group P2_1/c with 20 atoms in the primitive cell, and ended within 0.03 Å of the higher symmetry of space group Fm-3m.", "The Ir ions lie on a symmetry axis and, by a rough count from the net moment, may have their d level partly filled. Uniform strains that split it led to no clearly lower state, but no run started from a Jahn–Teller distortion that alternates from ion to ion. So r²SCAN could have missed a gap that needs such a distortion, or an order of the orbitals or charges.", "By the formula's charges, its Ir has four 5d electrons, and in an octahedron spin–orbit coupling usually leaves such an ion with no moment (J = 0). So the real crystal may well have no moments on Ir, and no order of them. In our tests K₂OsBr₆ and Ba₂YIrO₆ kept their moments even with the coupling, though both are really non-magnetic (Warzanowski et al., doi:10.1103/PhysRevB.108.125120, 2023; and Hammerath et al., arXiv:1707.06027, 2017)."]}, "run_times": {"this_property": ["Our DFT code, r²SCAN single point with density of states, 2 runs (20 atoms, 180 k-points, 1,152-point k-mesh for the density of states, spin-polarised): 1.7 to 1.8 min each on 16 vCPUs (Intel Xeon).", "Of these, the runs added for the analysis of the shells (methods run: r²SCAN) used 27 vCPU-minutes.", "Of these, the runs added for the analysis of the Fermi level (methods run: r²SCAN) used 29 vCPU-minutes.", "A calculation may also rest on runs that weren't added for it."]}}